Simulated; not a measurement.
{"material": "amorphous N₅₅Si₄₅ at 2.443 g/cm³", "nominal_atomic_percent": {"N": 55.0, "Si": 45.0}, "how_its_cells_were_made": "Learned potentials (NEPs) cooled 6 melts of about 100 atoms (starting temperature 4200 to 5000 K) at 7.4 to 34 K/ps, at the stated density. Of several coolings of each, the amorphous one of lowest energy was annealed by the learned potential PET-MAD. The amorphous ones were 5 from NEP89 and 1 from the NEP fitted to PBEsol. VASP, in r²SCAN+rVV10 without spin, then relaxed each glass's atoms at 0 K. Springs hindered gas molecules from forming while it was hot. The density is an input. So fast a quench leaves far more dangling bonds than a real film has, and the composition may really crystallise or unmix.", "cell": "Number 3 of 6. One cell's values scatter about the glass's.", "atoms_in_the_cell": {"N": 54, "Si": 44}, "structure": {"method": "A learned potential's quench, last relaxed in r²SCAN+rVV10 by our DFT code.", "cubic_cell_side_angstrom": 11.063, "positions_angstrom": {"N": [[6.41, 7.48, 9.94], [8.84, 8.3, 5.61], [9.1, 7.33, 9.57], [3.17, 2.16, 5.56], [5.13, 0.51, 4.44], [2.71, 8.83, 0.68], [1.82, 2.68, 1.1], [5.17, 2.4, 8.53], [1.6, 5.4, 0.96], [0.19, 7.86, 1.8], [0.23, 0.47, 9.85], [7.39, 3.75, 7.37], [5.04, 10.61, 9.49], [7.75, 5.03, 10.26], [7.29, 7.72, 3.5], [0.47, 10.61, 1.65], [8.07, 7.69, 1.1], [3.34, 3.86, 10.24], [6.79, 0.97, 6.63], [6.52, 5.31, 1.92], [4.78, 8.14, 7.87], [9.47, 0.05, 6.27], [9.91, 5.77, 0.69], [10.67, 3.91, 2.84], [5.64, 9.73, 2.26], [7.5, 10.61, 4.4], [4.46, 2.75, 2.9], [10.45, 9.2, 8.08], [6.8, 1.24, 2.03], [0.73, 7.49, 10.19], [2.67, 9.38, 3.05], [9.92, 9.36, 10.98], [4.13, 0.03, 7.14], [8.39, 3.44, 1.45], [5.78, 3.17, 5.53], [7.56, 5.51, 4.95], [0.26, 2.15, 5.09], [5.86, 3.23, 0.09], [7.62, 6.44, 7.63], [2.43, 9.49, 8.98], [8.51, 2.62, 4.94], [1.3, 0.39, 7.08], [2.16, 3.92, 3.52], [5.43, 5.16, 8.88], [4.95, 7.49, 1.83], [0.42, 10.56, 4.45], [2.21, 1.13, 3.34], [3.43, 6.78, 10.01], [2.72, 1.27, 9.34], [7.58, 9.16, 7.77], [9.33, 9.53, 2.83], [9.41, 1.09, 0.29], [9.64, 1.27, 2.96], [3.97, 1.4, 0.78]], "Si": [[6.57, 8.2, 1.98], [10.04, 2.6, 4.0], [1.17, 4.02, 2.03], [2.15, 10.63, 4.12], [7.57, 7.01, 6.0], [2.78, 2.29, 10.74], [4.38, 0.89, 8.81], [4.7, 2.16, 4.65], [5.03, 6.89, 9.2], [8.13, 0.86, 5.52], [10.59, 10.86, 0.2], [7.14, 4.24, 0.58], [0.36, 6.61, 0.61], [3.09, 5.39, 11.04], [0.03, 0.46, 5.87], [10.5, 10.81, 3.04], [7.43, 3.89, 5.59], [4.95, 3.72, 9.63], [8.32, 9.01, 4.14], [10.38, 8.42, 9.54], [6.21, 2.52, 7.18], [9.18, 9.41, 7.02], [2.79, 0.5, 6.17], [4.0, 8.96, 1.93], [9.4, 4.77, 2.03], [5.46, 2.07, 1.3], [4.14, 9.61, 8.52], [8.54, 1.72, 1.65], [6.28, 11.04, 3.2], [3.8, 4.38, 3.26], [2.98, 1.84, 2.09], [10.05, 1.77, 9.84], [4.88, 5.83, 1.7], [1.85, 2.44, 4.48], [2.32, 8.19, 10.16], [7.16, 5.07, 8.52], [9.6, 8.56, 1.43], [5.63, 10.86, 6.05], [1.54, 0.03, 8.81], [1.41, 9.13, 1.79], [8.48, 6.51, 10.88], [7.63, 7.79, 8.82], [7.68, 5.98, 3.23], [6.13, 8.67, 6.79]]}}, "density": {"method": "It's an input.", "g_per_cm3": 2.44}, "pressure": {"method": "The static pressure at that density, in r²SCAN+rVV10 by our DFT code.", "known_error": "It was within 1.5 GPa of VASP's in 19 films. It depends on the quench, and isn't a prediction of a deposited film's stress.", "gpa": -5.8}, "thermal_conductivity": {"method": "Calculated by the harmonic theory of Allen and Feldman, in r²SCAN+rVV10 without spin, by our plane-wave PAW DFT code. That relaxed the cell's atoms again at its volume, to 0.003 eV/Å, and found its force constants by perturbation theory, at 500 eV and the k-point (¼, ¼, ¼). They were interpolated to 4×4×4 wavevectors, with the long-ranged forces of the Born charges. A mode's diffusivity sums its couplings to the others by the heat flux, and we gave that sum's delta function a Gaussian's standard deviation of 1.8 meV, which is four spacings of the lower half of the modes. The modes have Bose–Einstein statistics, and the structure is frozen at every temperature. Anharmonicity, the long free paths of sound waves, any electrons' heat and a film's interfaces are left out.", "known_error": "It failed its check, and can read far too low. For 17 films of silicon nitride, silicon and carbon at room temperature, it gave a median 0.7 of the measured value, and 0.4 to 1.0 for eight in ten. It told them apart no better than one constant does. Hydrogenated silicon came out at a third of the measured value, and a bulk diamond-like carbon at under a tenth. Three carbon films read 0.8 to 1.5 at room temperature, and 0.4 to 0.9 at 100 K.", "cautions": ["Some of these results are doubtful; see the notes after them."], "at_300_k_w_per_m_k": 1.07, "along_x_y_and_z_at_300_k_w_per_m_k": [1.13, 1.09, 0.978], "by_temperature_w_per_m_k": {"100 K": 0.398, "150 K": 0.635, "200 K": 0.821, "250 K": 0.961, "300 K": 1.07, "400 K": 1.21, "500 K": 1.29, "600 K": 1.35}, "notes_on_the_results": {"cautions": ["In this cell, halving or doubling the Gaussian changes the value at 100 K by 15%."]}}, "dielectric_response": {"method": "Perturbation theory in r²SCAN+rVV10 by our DFT code, on a shifted 2×2×2 mesh, with the ions' part from the harmonic modes at Γ. One soft mode can dominate that part in a cell.", "known_error": "These weren't checked against measurements, and defect levels in a quenched cell's gap can inflate them. In 16 cells the electronic constant was a median 7% above that of a method in VASP, and the static one 11%.", "electronic_dielectric_constant": 4.03, "static_dielectric_constant": 7.74, "mean_born_charges_e": {"N": -2.42, "Si": 2.97}}, "notes_on_the_results": {"remarks": ["The cells that count have small voids, as 4% of their volume lies over 2.5 Å from any atom."]}, "run_times": ["r²SCAN+rVV10 relaxation, perturbation theory with a field and Allen–Feldman sums in our DFT code (98 atoms): 606 s on 16 vCPUs (AMD EPYC)."]}